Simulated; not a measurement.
{"formula": "Ca3H5Cl", "space_group": "Cmcm", "property": "spin–orbit splittings at the band edges", "method": {"name": "r²SCAN with spin–orbit coupling", "program": "dft", "known_error": "In our tests on 11 semiconductors with no atom heavier than tellurium, r²SCAN's split-off energies were typically 5% under the measured ones (in Carrier and Wei, arXiv:cond-mat/0403409), while its gaps are usually too narrow, and its spin splittings have had only one test against measurement (Sakano et al., arXiv:1205.3005)."}, "notes": ["The bands, and so the gap, were made self-consistent with spin–orbit coupling, with no atom moved.", "The crystal has an inversion, which with time reversal keeps every level twofold, so no band's spins are split.", "Coordinates of k are in the reciprocal axes of the conventional cell.", "The remaining notes are on the crystal's structure and ground state.", "The gap in r²SCAN is typically 20 to 30% too narrow, by our tests."], "values": {"r²SCAN_gap_without_the_coupling_eV": 2.45, "r²SCAN_gap_with_the_coupling_eV": 2.45, "valence_top_at": "zone-boundary point k = (0, 1, 0)", "conduction_bottom_at": "near k = (0.5, 0, 0)", "valence_spin_splitting_meV": 0, "valence_spin_splitting_coefficient_α_eV_Å": 0, "conduction_spin_splitting_meV": 0, "conduction_spin_splitting_coefficient_α_eV_Å": 0}, "structure": {"cell": {"a": 3.733, "b": 12.44, "c": 10.644}, "sites": [["Ca", "4c", 0, 0.0805, 0.25], ["Ca", "8f", 0, 0.3758, 0.0427], ["H", "4a", 0, 0, 0], ["H", "8f", 0, 0.1933, 0.0694], ["H", "8f", 0, 0.4574, 0.64], ["Cl", "4c", 0, 0.8469, 0.25]], "relaxed_in": "r²SCAN", "starting_structure": "a calculated one from the Alexandria database"}, "ground_state": {"method": "r²SCAN", "program": "dft", "energy_above_hull_meV_per_atom": 26, "magnetic_order": "none"}, "notes_on_the_results": {"notes": ["Without the coupling, neither edge is a threefold level that lies clear of the other bands, so no split-off energy is given."]}, "run_times": {"this_property": ["r²SCAN+SOC single point with band energies (18 atoms, 48 k-points, with a search for the band edges over many further k-points): 31 s on 16 vCPUs (Intel Xeon)."]}}